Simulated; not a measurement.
{"formula": "NiAuIn2", "space_group": "P-3m1", "property": "surface energy and work function", "of": {"face": "(1 0 -1 0)", "termination": "In, with NiAu at 1.21 Å beneath it as cut"}, "method": {"name": "r²SCAN on a slab", "program": "dft", "known_error": "In our r²SCAN tests, work functions were 0.2 eV too low on average and up to 0.7 (37 faces of 16 crystals), and five elements' mean surface energies within 21% of measurement; compounds' are untested."}, "notes": ["The slab has no spin, so any moment that Ni would take up at the face is left out.", "The surface stress is rough: in our test on one face of a metal, it went from 0.8 to 1.9 N/m with the mesh and the thickness.", "The cut breaks 9.2 Au–In (2.85 Å), 9.2 In–In (3.26 Å) and 9.2 Ni–In (2.65 Å) bonds per nm², for the two new faces together.", "The slab is bare and stoichiometric. A learned potential (PET-OMat) chose its cut and starting positions, from which r²SCAN relaxed it. A reconstruction may have been missed, and no other thickness was tried.", "The values leave out spin–orbit coupling."], "values": {"surface_energy_J_per_m2": 0.85, "work_function_eV": 4.01, "tensile_surface_stress_averaged_over_directions_N_per_m": -0.2, "outer_atoms_move_out_from_slab_middle_A": {"In": -0.22}}, "structure": {"cell": {"a": 4.176, "c": 5.209}, "sites": [["Ni", "1a", 0, 0, 0], ["Au", "1b", 0, 0, 0.5], ["In", "2d", "1/3", "2/3", 0.21]], "relaxed_in": "r²SCAN", "starting_structure": "a calculated one, made by putting other elements into a structure from the Materials Project or the Crystallography Open Database and relaxing it with the learned potential PET-OMat", "slab": {"atoms": 16, "thickness_A": 14.5, "surface_cell": {"a": 4.18, "b": 5.21, "gamma": 90.0}}}, "ground_state": {"method": "r²SCAN", "program": "dft", "energy_above_hull_meV_per_atom": 31, "magnetic_order": "none"}, "run_times": {"this_property": ["The learned potential PET-OMat, first guess at the structure, which DFT may not use (4 atoms): 9 s on 4 vCPUs (AMD EPYC).", "The learned potential PET-OMat, screening and relaxations of candidate slabs, 3 runs (at most 112 atoms): from 30 s (1 face) to 2.4 min (12 faces) on 16 vCPUs, summing to 4.0 min.", "r²SCAN relaxation in a fixed cell, 5 runs (cell with vacuum): from 12 s (12 atoms, 81 k-points, 4 steps) to 3.2 min (40 atoms, 30 k-points, 4 steps) on 16 vCPUs (Intel Xeon), summing to 5.9 min.", "r²SCAN single point, 6 runs: from 32 s (8 atoms, 1,352 k-points) to 5.8 min (40 atoms, 63 k-points, cell with vacuum) on 16 vCPUs (Intel Xeon), summing to 12 min.", "r²SCAN single point, 4 runs: from 17 s (4 atoms, 13×13×13 k-mesh) to 1.9 min (4 atoms, 3,718 k-points) on 4 vCPUs (Intel Xeon), summing to 4.2 min.", "Together these used 6.2 vCPU-hours.", "These runs were for 5 cuts of its faces together."]}}